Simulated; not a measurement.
{"formula": "Na3VO4·3H2O", "space_group": "R3", "property": "point defect", "of": {"defect": "Na on V's site"}, "method": {"name": "r²SCAN supercell at one k-point, searched from several starting structures in PBEsol, corrected for its size, and set against HSE06's band edges", "program": "VASP 6.6.1, with our DFT code for the band edges and the permittivity, and pydefect 0.10.1 for the correction"}, "notes": ["Charges from 0 to −4 were calculated, in a supercell of 102 atoms whose images lie 10.1 Å apart. There, at one mean-value k-point, away from Γ, VASP relaxed 15 defect structures with PBEsol, and then, with r²SCAN, the best at each charge that the defect held. A relaxation stops, often at its first step in the second functional, once it is predicted to gain under 4 meV more in the first or 8 meV in the second, and that gain is counted. One that runs out of steps may have up to 50 meV left. The size correction (after Kumagai and Oba) uses a static permittivity of 6.6 to 6.9 by axis.", "Only the nearest neighbours are listed, so longer bonds may be left out.", "The remaining notes are on the crystal's structure and ground state.", "In a chromate or an alkali metal's vanadate, the gap in r²SCAN can be too wide, as four were by 15 to 23% in our tests."], "caution": "Some of these results are doubtful; see the notes after them.", "structure": {"cell": {"a": 8.438, "c": 7.711}, "sites": [["Na", "9b", 0.0188, 0.2317, 0], ["V", "3a", 0, 0, 0.5888], ["O", "3a", 0, 0, 0.8089], ["O", "9b", 0.0831, 0.2171, 0.5048], ["O", "9b", 0.1243, 0.6891, 0.8624], ["H", "9b", 0.0145, 0.6748, 0.1863], ["H", "9b", 0.0371, 0.8336, 0.3049]], "relaxed_in": "r²SCAN", "starting_structure": "a calculated one from the Materials Project"}, "values": {"stable_charges": null, "transition_levels": null}, "ground_state": {"method": "r²SCAN", "program": "our DFT code", "energy_above_hull_meV_per_atom": 0, "magnetic_order": "none"}, "notes_on_the_results": {"notes": ["The band edges are HSE06's, by our DFT code, 5.7 eV apart. Aligned by the mean electrostatic potential, HSE06's valence-band top lies 0.72 eV below r²SCAN's, and its conduction-band bottom 0.59 eV above r²SCAN's, whose gap is 4.40 eV with the supercell's settings. Unless it is said below, a deep level stays put while those edges move, so its depth changes by that edge's shift.", "The defect's levels aren't settled, since at a charge of 0, −2 and −3 a run didn't finish or didn't settle.", "The study goes on without counting those runs of the defect, so none of the numbers below is settled. That leaves no calculated state at a charge of 0, though one there may be stable. It may lie far lower, so any formation energy below may be far too high, and any charge beyond those that were calculated is a guess. The perfect crystal itself may gain by the distortion that one of the defect's states sets off. As the Fermi level rises through the gap, the defect's charge goes from 0 to −1, then −4. (0/−1) isn't settled: at a charge of 0, a state that holds its hole may be missing. (−1/−4) lies 3.69 eV above the valence-band top and 2.02 eV below the conduction-band bottom. It takes more than one electron at once (negative U), and there the charge −2 lies 0.43 eV higher and −3 lies 0.45 eV higher. It isn't known whether the defect can turn positive.", "At a charge of −4, it has 4 O at 2.17 to 2.24 Å and 7 H at 2.33 to 2.62 Å, where V had 4 O at 1.70 to 1.73 Å and 6 H at 2.70 to 2.78 Å, and one H atom has moved 1.7 Å towards the defect's site. At a charge of −1, with one unpaired electron and 98% of the atoms' spin on two O, it has 6 O at 2.21 to 2.52 Å and 5 H at 2.25 to 2.70 Å, where V had 4 O at 1.70 to 1.73 Å and 2 H at 2.70 Å, and lies 1.4 Å off the site, and one O atom has moved 1.7 Å off its site, and two O have formed a bond of 1.35 Å.", "Formation energy, not settled: 3.84 eV with the Fermi level in mid-gap (6.44 eV or less at the valence-band top and −5.06 eV at the conduction-band bottom), under the conditions of growth that favour the defect most, with chemical potentials, counted from the elements at 0 K, of −2.20 eV for Na and −7.75 eV for V, in equilibrium with O₂ gas at 1000 K and 1 bar, solid NaOH·H₂O from the Materials Project and solid Na₄VO₄(OH) from the Materials Project. Under the conditions that favour it least, it costs 3.04 eV more. Where the energy is below zero, the defect would form until it had moved the Fermi level.", "At a charge of −4 the defect can capture a hole from the valence-band top, which frees 3.23 eV. Its luminescence isn't settled, since its levels aren't, so these numbers are only for information. The atoms then move, by 2.0 amu^½ Å in mass-weighted distance, and give 0.66 eV to phonons, so the emission peaks at 2.58 eV. Of that relaxation, 0.47 eV is the correction for the cell's size, mostly for the ions' polarisation beyond it. The motion and its forces are only those within the cell. By the forces that set off that motion, the phonons' mean energy is 90 meV, and so the Huang–Rhys factor is 7.3. That makes the band 0.57 eV wide at half its height in the cold, and 0.59 eV at 300 K. The two states' parabolas cross 2.5 eV up, which is the classical barrier to capture without light. Any error in HSE06's gap passes into these energies. This capture is at the level (−3/−4), 3.23 eV above the valence-band top and 2.47 eV below the conduction-band bottom. That isn't among the levels above, since the state at a charge of −3 misses being stable by 0.45 eV where it comes nearest. In that state, with one unpaired electron and 50% of the atoms' spin on one O, it has 4 O at 2.19 to 2.24 Å and 7 H at 2.35 to 2.63 Å, where V had 4 O at 1.70 to 1.73 Å and 6 H at 2.70 to 2.78 Å, and one H atom has moved 1.7 Å towards the defect's site.", "At a charge of 0, −2, −3 and −4 at least one starting structure didn't settle, or rearranged the whole cell, and is left out."], "on_the_method": {"known_error": "This sort of defect wasn't checked systematically, but donors' levels deeper than 0.1 eV were 0.4 eV from measured ones on average, and anion vacancies' 0.6 eV; formation energies were 0.5 eV off for Schottky and Frenkel pairs, nearly all in halides, and a like calculation of neutral oxygen vacancies was 0.8 eV off."}}, "run_times": {"this_property": ["Our DFT code, r²SCAN single point (17 atoms, 4×4×4 k-mesh): 8 s on 4 vCPUs (Intel Xeon).", "Our DFT code, HSE06 single point with band energies (17 atoms, 54 k-points, bands at 3 k-points): 36 s on 16 vCPUs (Intel Xeon).", "Our DFT code, r²SCAN single point with band energies (17 atoms, 128 k-points, bands at 4 k-points): 10 s on 4 vCPUs (Intel Xeon).", "Our DFT code, r²SCAN DFPT Γ-point phonons, permittivity and Born charges with their ground state (17 atoms, 4×4×4 k-mesh, further k-points of its own for the field's response): 22 s on 16 vCPUs (AMD EPYC).", "pydefect, finite-size charge corrections, 21 runs: 2 to 4 s each on 4 vCPUs, summing to 59 s.", "Its runs, timed or not, include those on the perfect crystal, and any on an element, but not those behind its hull of competing phases."]}}